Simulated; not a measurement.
{"formula": "FeCl2", "space_group": "R-3m", "property": "relaxed structure and ground state", "method": {"name": "r²SCAN+rVV10", "program": "dft", "in_general": "The crystal is relaxed with density functional theory in a plane-wave PAW code, using r²SCAN+rVV10, with spin. That is r²SCAN, a meta-GGA functional, with the nonlocal rVV10 term for dispersion forces. DFT starts from a learned potential's guess (PET-MAD or PET-OMat) where that lies near the starting structure, and from the starting structure too where the guess goes far. A few collinear magnetic orders are tried wherever a moment survives, and the relaxation keeps the starting symmetry unless such an order lowers it. All this is at 0 K, for perfectly ordered crystals, without zero-point energy, spin–orbit coupling or a Hubbard U."}, "caution": "Some of these results are doubtful; see the notes after them.", "values": {"volume_Å3_per_atom": 21.12, "density_g_per_cm3": 3.32, "formation_energy_eV_per_atom": -1.148, "cohesive_energy_eV_per_atom": 3.66, "band_gap_eV": 0.77, "least_direct_gap_eV": 0.77, "magnetic_order": "antiferromagnetic", "net_spin_moment_μB_per_formula_unit": 0.0, "largest_atomic_spin_moment_μB": 3.53}, "structure": {"cell": {"a": 3.546, "c": 17.45}, "sites": [["Fe", "3a", 0, 0, 0], ["Cl", "6c", 0, 0, 0.2545]], "relaxed_in": "r²SCAN+rVV10", "starting_structure": "a calculated one from the Materials Project", "before_relaxation": {"space_group": "R-3m", "cell": {"a": 3.526, "c": 18.275}, "sites": [["Fe", "3a", 0, 0, 0], ["Cl", "6c", 0, 0, 0.2579]]}}, "notes_on_the_results": {"notes": ["Relaxed FeCl₂: space group R-3m, 3 atoms in the primitive cell, 21.12 Å³ per atom, 3.32 g/cm³", "Neighbours: Fe has 6 Cl at 2.47 Å [FeCl₆ octahedron]. Cl has 3 Fe at 2.47 Å. The shortest Fe–Fe distance is 3.55 Å.", "The strongest bonds, judged by their lengths, form layers, and the shortest contact between those is Cl–Cl at 3.69 Å.", "Formation energy: −1.148 eV per atom, from ferromagnetic bcc Fe (space group Im-3m) and Cl₂ molecules.", "Cohesive energy: 3.66 eV per atom, from free atoms. The elements' own are Fe 4.92, Cl 1.31. The calculated values leave out spin–orbit coupling, which lowers the cohesive energy of this crystal by 0.04 eV per atom, to 3.62. That estimate has only the changes in the elements' own cohesive energies.", "Magnetism: undecided, since the states that were compared may fill their orbitals differently. The results here are for the one that ends lowest, which is antiferromagnetic, with no net moment. Spins are opposed in 2/3 of the Fe–Fe pairs at 3.55 Å. The spins form (110) layers 1.8 Å apart, two up and two down. The moments within atomic spheres, whose radii are about 0.4 of each atom's shortest bond and so grow with it, are Fe ±3.53, Cl ±0.04 μB.", "This is the lowest state found from nine collinear starts. On the structure relaxed from parallel spins, rougher runs with fewer k-points give the states these energies in meV per Fe, by the share of Fe–Fe pairs that are opposed: this order (2/3 at 3.50 Å, 1/3 at 6.07 Å and 1/3 at 6.19 Å), −59; 2/3 at 3.50 Å, 1/3 at 6.07 Å and half at 6.19 Å, −59; 2/3 at 3.50 Å, 1/3 at 6.07 Å and 2/3 at 6.19 Å, −59; 2/3 at 3.50 Å, 2/3 at 6.07 Å and 1/3 at 6.19 Å, −39; parallel, 0. With each relaxed and with the full k-points, this state lies 75 meV per Fe below parallel spins. The list leaves out further states, from −37 up. In the list, the state at 0 is a metal.", "This order drops a symmetry axis through the Fe ions, whose partly filled d level can then take a filling of its orbitals that parallel spins may have missed. So its difference from parallel spins may not be a coupling of the spins and isn't counted as one, and the order is in doubt.", "This order strains the crystal by up to 1.3% and shifts atoms by up to 0.02 Å, which is averaged out in the structure above. Before that averaging, Fe has 6 Cl (2 at 2.45, 2 at 2.46 and 2 at 2.49 Å).", "Band gap (r²SCAN+rVV10): 0.77 eV, direct. That is in the zone of the magnetic cell, which is 4 times as large as the crystal's primitive cell and folds its bands."], "on_the_method": {"caveats": ["This order drops a symmetry axis through the Fe ions, whose partly filled d level can then take a filling of its orbitals that parallel spins may have missed. So its difference from parallel spins may not be a coupling of the spins and isn't counted as one, and the order is in doubt."]}}, "run_times": {"this_calculation": ["r²SCAN+rVV10 single point, 6 runs: from 5 s (3 atoms, 256 k-points, light settings) to 51 s (6 atoms, 128 k-points, spin-polarised, light settings) on 4 vCPUs, summing to 2.1 min.", "r²SCAN+rVV10 single point, 5 runs (12 atoms, 64 k-points, spin-polarised, light settings): 5 to 21 s each on 16 vCPUs, summing to 59 s.", "r²SCAN+rVV10 relaxation (3 atoms, 578 k-points, spin-polarised, 11 steps): 86 s on 4 vCPUs (AMD EPYC).", "r²SCAN+rVV10 relaxation, 6 runs (spin-polarised): from 9 s (3 atoms, 784 k-points, 4 steps) to 66 s (12 atoms, 72 k-points, 13 steps) on 16 vCPUs, summing to 4.0 min.", "r²SCAN+rVV10 single point with band energies, 2 runs (12 atoms, 216 k-points, spin-polarised): 27 s (bands at 171 k-points) and 52 s (bands at 5 k-points) on 16 vCPUs.", "Together these used 1.9 vCPU-hours."]}}